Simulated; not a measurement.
{"formula": "Sr5Au2O8", "space_group": "I4/mmm", "property": "elastic stiffness", "method": {"name": "r²SCAN, from the stresses under strains of about 1% with the atoms relaxed, at 0 K", "program": "dft", "known_error": "In our tests of r²SCAN on semiconductors and insulators without moments, the bulk modulus was typically 6% from the measured one (167 crystals), and the shear modulus 4%, mostly too high (57)."}, "notes": ["The constants are the independent ones, in Voigt's notation, with x along a and y in the plane of a and b.", "The first three moduli are a polycrystal's, as Hill's means of Reuss's and Voigt's bounds, and they give the sound speeds and the Debye temperature. The hydrostatic bulk modulus is a single crystal's, in the limit of zero pressure. The minimum conductivity is Cahill's estimate of what vibrations alone would carry in the same solid fully disordered, at high temperature, and isn't the crystal's.", "An elastically stable crystal can still have unstable vibrations.", "The values leave out spin–orbit coupling.", "The remaining notes are on the crystal's structure and ground state.", "In our tests on compounds of Rh, Ir, Pd, Pt or Au with oxygen or a halogen, the gap in r²SCAN was typically 30 to 50% narrower than HSE06's, which may itself be too wide."], "caution": "Some of these results are doubtful; see the notes after them.", "values": {"bulk_modulus_GPa": 102, "shear_modulus_GPa": 40.6, "young_modulus_GPa": 108, "poisson_ratio": 0.32, "elastically_stable": true, "elastic_constants_GPa": {"C11": 161, "C12": 130, "C13": 36.2, "C33": 196, "C44": 28.9, "C66": 83.6}, "density_g_per_cm3": 7.07, "hydrostatic_bulk_modulus_GPa": 101, "bulk_modulus_bounds_GPa": [101, 102], "shear_modulus_bounds_GPa": [31.9, 49.3], "universal_anisotropy_index": 2.7, "bulk_over_shear_modulus": 2.5, "young_moduli_along_x_y_z_GPa": [56.2, 56.2, 187], "linear_compressibilities_along_x_y_z_per_TPa": [2.94, 2.94, 4.02], "longitudinal_sound_speed_km_per_s": 4.7, "transverse_sound_speed_km_per_s": 2.4, "mean_sound_speed_km_per_s": 2.69, "debye_temperature_K": 324, "minimum_lattice_thermal_conductivity_W_per_m_K": 0.87}, "structure": {"cell": {"a": 8.315, "c": 6.526}, "sites": [["Sr", "2a", 0, 0, 0], ["Sr", "8h", 0.2774, 0.2774, 0], ["Au", "4d", 0, 0.5, 0.25], ["O", "16n", 0, 0.2565, 0.2385]], "relaxed_in": "r²SCAN", "starting_structure": "a calculated one from the Materials Project"}, "ground_state": {"method": "r²SCAN", "program": "dft", "energy_above_hull_meV_per_atom": 0, "magnetic_order": "none"}, "notes_on_the_results": {"notes": ["The crystal is so anisotropic that its polycrystal's shear modulus, and what follows from that, is only a rough guide."]}, "run_times": {"this_property": ["r²SCAN relaxation in a fixed cell for the elastic constants, 4 runs (15 atoms, 96 k-points, 4 steps): 11 to 18 s each on 16 vCPUs (AMD EPYC), summing to 59 s.", "r²SCAN relaxation in a fixed cell for the elastic constants (15 atoms, 96 k-points, 2 steps): 16 s on 4 vCPUs (AMD EPYC).", "Together these used 17 vCPU-minutes."]}}